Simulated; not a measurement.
{"material": "amorphous Si₃₉Te₆₁", "nominal_atomic_percent": {"Si": 39.0, "Te": 61.0}, "how_its_cells_were_made": "A learned potential (a NEP) cooled 6 melts of about 100 atoms (starting temperature 1200 K) at 0.7 K/ps, under 0.3 GPa, and another, PET-MAD, annealed them. VASP, in r²SCAN+rVV10 without spin, then relaxed each glass's atoms and volume at 0 K. The melts were cooled under a load, which was chosen to bring six trial glasses near their measured densities. So fast a quench leaves more disorder than a real glass has, and the composition may really crystallise or unmix.", "cell": "Number 2 of 6. One cell's values scatter about the glass's.", "atoms_in_the_cell": {"Si": 39, "Te": 61}, "structure": {"method": "A learned potential's quench, last relaxed in r²SCAN+rVV10 by our DFT code.", "cubic_cell_side_angstrom": 15.119, "positions_angstrom": {"Si": [[0.71, 13.6, 10.91], [12.55, 8.24, 7.83], [5.97, 5.69, 11.7], [4.44, 7.45, 11.37], [4.48, 11.09, 1.72], [7.55, 2.54, 5.55], [1.32, 5.16, 12.02], [0.65, 1.44, 12.98], [12.02, 6.69, 4.52], [2.9, 3.69, 0.41], [2.82, 0.5, 8.4], [14.34, 6.17, 11.92], [10.24, 9.79, 14.36], [5.19, 8.63, 9.47], [6.54, 1.61, 14.88], [5.19, 3.52, 14.7], [6.87, 7.42, 8.33], [12.73, 9.75, 11.72], [0.17, 5.07, 2.65], [11.16, 1.61, 5.81], [4.51, 12.13, 8.42], [9.99, 14.68, 5.93], [0.91, 2.99, 11.22], [10.88, 7.29, 2.5], [13.6, 13.75, 11.73], [10.2, 5.85, 5.96], [13.02, 11.83, 12.95], [7.82, 12.12, 0.58], [10.85, 12.0, 13.87], [2.42, 11.11, 8.52], [10.54, 7.03, 8.01], [13.03, 5.29, 0.38], [13.0, 0.05, 3.58], [10.04, 14.77, 11.1], [13.42, 5.5, 9.91], [6.13, 13.63, 14.98], [8.15, 6.17, 4.79], [1.12, 2.17, 0.05], [3.1, 10.95, 5.03]], "Te": [[14.5, 6.68, 8.0], [1.46, 11.19, 10.85], [11.78, 9.32, 1.27], [4.66, 14.36, 9.56], [7.8, 0.16, 4.78], [14.73, 8.5, 12.69], [10.15, 13.1, 0.93], [9.21, 13.12, 7.75], [14.44, 7.12, 1.43], [1.06, 11.49, 6.42], [3.85, 8.66, 1.55], [12.46, 9.03, 5.43], [4.84, 3.46, 12.21], [7.55, 4.03, 3.51], [10.62, 5.23, 1.11], [10.87, 5.44, 9.94], [8.38, 0.14, 9.27], [2.3, 14.75, 12.49], [3.07, 8.53, 4.26], [3.21, 8.8, 7.9], [11.25, 1.91, 3.32], [10.66, 8.4, 12.33], [6.07, 6.99, 5.98], [8.58, 8.04, 3.18], [3.63, 1.05, 6.03], [0.52, 14.59, 8.56], [2.66, 4.51, 2.84], [1.29, 0.1, 1.56], [2.57, 6.25, 10.14], [12.61, 10.36, 9.22], [5.23, 11.95, 6.03], [2.64, 2.84, 9.33], [5.74, 0.22, 1.7], [2.17, 5.77, 14.32], [6.74, 11.66, 2.82], [9.16, 12.6, 12.06], [3.72, 8.87, 13.18], [12.16, 14.44, 9.78], [7.92, 5.92, 13.28], [13.39, 1.82, 6.91], [6.25, 5.7, 0.33], [15.02, 11.61, 14.35], [8.91, 8.88, 8.5], [9.09, 1.95, 14.83], [6.14, 0.03, 12.96], [2.68, 12.31, 2.98], [11.78, 13.28, 4.78], [9.66, 3.4, 6.95], [13.95, 13.94, 1.58], [6.01, 10.94, 10.09], [13.96, 5.0, 4.79], [13.72, 2.99, 10.15], [9.62, 1.98, 12.13], [14.18, 3.13, 1.34], [12.85, 4.51, 13.15], [7.12, 5.16, 9.48], [7.73, 9.87, 14.5], [15.0, 1.09, 4.71], [13.43, 0.59, 13.31], [4.28, 12.04, 14.52], [5.51, 2.84, 7.1]]}}, "density": {"method": "The volume that VASP's r²SCAN+rVV10 gave after the learned potential's quench.", "known_error": "It was about 4% under the measured density in 32 chalcogenide glasses and films.", "g_per_cm3": 4.27}, "thermal_conductivity": {"method": "Calculated by the harmonic theory of Allen and Feldman, in r²SCAN+rVV10 without spin, by our plane-wave PAW DFT code. That relaxed the cell's atoms again at its volume, to 0.003 eV/Å, and found its force constants by perturbation theory, at 300 eV and Γ. They were interpolated to 4×4×4 wavevectors, with the long-ranged forces of the Born charges. A mode's diffusivity sums its couplings to the others by the heat flux, and we gave that sum's delta function a Gaussian's standard deviation of 0.36 meV, which is four spacings of the lower half of the modes. The modes have Bose–Einstein statistics, and the structure is frozen at every temperature. Anharmonicity, the long free paths of sound waves, any electrons' heat and a film's interfaces are left out.", "known_error": "It usually reads low, and it failed its check on changes. For about 35 chalcogenide glasses and films at room temperature, it gave a median of about 0.75 of the measured value, and 0.6 to 1.15 for eight in ten. Most bulk selenides read about 0.7, as did Ge₂Sb₂Te₅, the best-measured film, while one laboratory's films and two Te-rich glasses mostly read high. It followed the changes among bulk Ge–Ga–Se glasses, but among like tellurides it did worse than assuming none. Other temperatures are unchecked, and many such glasses soften or crystallise below 600 K.", "cautions": ["Some of these results are doubtful; see the notes after them."], "at_300_k_w_per_m_k": 0.127, "along_x_y_and_z_at_300_k_w_per_m_k": [0.12, 0.121, 0.14], "by_temperature_w_per_m_k": {"100 K": 0.112, "150 K": 0.12, "200 K": 0.124, "250 K": 0.126, "300 K": 0.127, "400 K": 0.129, "500 K": 0.13, "600 K": 0.13}, "notes_on_the_results": {"cautions": ["In this cell, some interpolated modes away from Γ are imaginary, and are left out."]}}, "dielectric_response": {"method": "Perturbation theory in r²SCAN+rVV10 by our DFT code, on one shifted k-point, with the ions' part from the harmonic modes at Γ. One soft mode can dominate that part in a cell.", "known_error": "These weren't checked against measurements, and defect levels in a quenched cell's gap can inflate them. In 99 chalcogenide cells the electronic constant was a median 6% above that of a method in VASP, and the static one 9%. In this cell, the program warned that the k-points may be too few for this response.", "electronic_dielectric_constant": 9.16, "static_dielectric_constant": 12.3, "mean_born_charges_e": {"Si": 1.43, "Te": -0.91}}, "run_times": ["r²SCAN+rVV10 relaxation, perturbation theory with a field and Allen–Feldman sums in our DFT code (100 atoms): 1,064 s on 16 vCPUs (AMD EPYC)."]}